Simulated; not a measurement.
{"formula": "Pd2Al13", "space_group": "P-1", "property": "plasma frequency and Fermi velocity", "method": {"name": "r²SCAN", "program": "The DFT code and BoltzTraP2 26.3.1", "known_error": "In our tests on 28 metals, its plasma frequencies missed the measured ones by 13% in the median and were mostly too high, most of all in the magnets Fe and FeSn, at 1.7 and 2.6 times the measured."}, "notes": ["The sums over the Fermi surface are at 300 K, without spin–orbit coupling. The plasma frequency is Drude's, unscreened. All electrons are taken to have one mean free path λ, which isn't calculated. Correlations that make electrons heavier are left out."], "caution": "Some of these results are doubtful; see the notes after them.", "structure": {"cell": {"a": 4.805, "b": 6.361, "c": 8.32, "alpha": 72.15, "beta": 74.27, "gamma": 82.18}, "sites": [["Pd", "2i", 0.154, 0.7926, 0.4635], ["Al", "1a", 0, 0, 0], ["Al", "2i", 0.0538, 0.4034, 0.731], ["Al", "2i", 0.2056, 0.1932, 0.2129], ["Al", "2i", 0.2647, 0.6038, 0.9336], ["Al", "2i", 0.3133, 0.0069, 0.6595], ["Al", "2i", 0.407, 0.4013, 0.401], ["Al", "2i", 0.477, 0.7974, 0.1354]], "relaxed_in": "r²SCAN", "starting_structure": "a calculated one from the Alexandria database"}, "values": {"plasma_frequency_eV": 6.35, "rms_fermi_velocity_1e5_m_per_s": 8.35, "resistivity_times_mean_free_path_1e-16_ohm_m2": 11.1, "lowest_plasma_frequency_eV": 5.78, "highest_plasma_frequency_eV": 7.02, "resistivity_times_mean_free_path_along_best_axis_1e-16_ohm_m2": 9.39, "resistivity_times_mean_free_path_along_worst_axis_1e-16_ohm_m2": 13.1}, "ground_state": {"method": "r²SCAN", "program": "dft", "energy_above_hull_meV_per_atom": 56, "magnetic_order": "none"}, "notes_on_the_results": {"notes": ["The plasma frequency is 7.02 eV at 25° from [110], 6.19 at 13° from [1−10] and 5.78 at 8° from c, with a root mean square of 6.35. On their own k-mesh, these sums have 0.34 states per eV and atom at the Fermi level.", "The resistivity times λ is 9.39 × 10⁻¹⁶ Ω m² at 24° from [110], 11.5 at 20° from [1−10] and 13.1 at 15° from c, with a harmonic mean of 11.1.", "These figures aren't quite converged: between the two densest k-meshes that were used, the lowest, the middle and the highest plasma frequency differ by 0.17, 0.26 and 0.37 eV, and their root mean square by 4%.", "A check of the slopes at some points suggests that the interpolation makes the plasma frequency about 4% too low."]}, "run_times": {"this_property": ["r²SCAN single point with band energies, 18 runs (15 atoms, 216 k-points): from 12 s (bands at 176 k-points) to 33 s (bands at 1,331 k-points) on 16 vCPUs (AMD EPYC), summing to 7.7 min.", "BoltzTraP2, band interpolation and Boltzmann transport, 3 runs (15 atoms, 8 bands): from 9 s (176 irreducible k-points) to 13 s (1,359 irreducible k-points) on 4 vCPUs (AMD EPYC), summing to 35 s.", "BoltzTraP2, band interpolation and Boltzmann transport, 2 runs (15 atoms, 8 bands): 39 s (3,782 irreducible k-points) and 4.7 min (10,648 irreducible k-points) on 32 vCPUs.", "Together these used 5.0 vCPU-hours."]}}